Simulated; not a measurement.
{"formula": "FeTi3S6", "space_group": "P-31c", "property": "surface energy and work function", "of": {"face": "(0 0 0 1)", "terminations": ["Ti, with 3 S at 1.45 Å beneath it as cut", "3 S, with FeTi2 at 1.41 Å beneath it as cut"]}, "method": {"name": "r²SCAN on a slab", "program": "dft", "known_error": "In our r²SCAN tests on four faces of Fe and Ni, work functions were 0.25 to 1.0 eV too low, and Fe's mean surface energy matched measurement; other magnets' are untested."}, "notes": ["Those differ slightly, which adds to the error of any difference between the runs, and can by itself fail a check.", "The slab was started in the crystal's magnetic order, and no other was tried at the face.", "The surface stress is rough: in our test on one face of a metal, it went from 0.8 to 1.9 N/m with the mesh and the thickness.", "The moments are sizes, for each element's outermost atoms, however deep those lie. Each is within a sphere whose radius is about 0.4 of its atom's shortest bond, so a change in that bond at the face changes the value by that alone.", "The cut breaks 9.5 Ti–S (2.45 Å) and 3.2 Ti–Ti (2.85 Å) bonds per nm², for the two new faces together.", "The slab's two sides differ, so its energy and stress are their means, and any pair of numbers is in the order of the terminations.", "The slab is bare and stoichiometric. A learned potential (PET-OMat) chose its cut and starting positions, from which r²SCAN relaxed it, with its middle held. A reconstruction may have been missed, and no other thickness was tried.", "The remaining notes are on the crystal's structure and ground state.", "A real form can lie above another if it is made at high pressure or temperature. DFT can also misrank two forms, as r²SCAN puts rutile above anatase, and hcp Co above bcc.", "r²SCAN can give a metal moments that are too large, or that the real one lacks, and can choose the wrong order."], "caution": "The crystal's structure or ground state is in some doubt; see the notes after the results.", "structure": {"cell": {"a": 6.029, "c": 11.458}, "sites": [["Fe", "2b", 0, 0, 0], ["Ti", "2c", "1/3", "2/3", 0.25], ["Ti", "4f", "1/3", "2/3", 0.4986], ["S", "12i", 0.0051, 0.3383, 0.1235]], "relaxed_in": "r²SCAN", "starting_structure": "a calculated one from the Materials Project", "slab": {"atoms": 40, "thickness_A": 11.5, "surface_cell": {"a": 6.01, "b": 10.48, "gamma": 90.0}}}, "values": {"mean_surface_energy_J_per_m2": 0.88, "work_function_eV": [2.71, 5.73], "mean_tensile_surface_stress_averaged_over_directions_N_per_m": 0.0, "outer_atoms_move_out_from_slab_middle_A": [{"Ti": -0.36}, {"S": -0.04}], "moment_within_spheres_of_topmost_atoms_μB": [{"Fe": 3.29}, {"Fe": 3.43}], "their_moment_within_spheres_in_the_crystal_μB": [{"Fe": 3.38}, {"Fe": 3.38}]}, "ground_state": {"method": "r²SCAN", "program": "dft", "energy_above_hull_meV_per_atom": 52, "magnetic_order": "antiferromagnetic"}, "notes_on_the_results": {"notes": ["Another cut of this face gives 0.76 J/m².", "The remaining notes are on the crystal's structure and ground state.", "The crystal lies 52 meV per atom above another structure of this formula, one from the Materials Project in space group R-3.", "A distortion to a lower symmetry strains the crystal by up to 0.7% and shifts atoms by up to 0.07 Å, which is averaged out in the structure that is given.", "The ground state's bands, in r²SCAN, touch or overlap only slightly, and that functional can close a real gap."]}, "run_times": {"this_property": ["The learned potential PET-OMat, first guess at the structure, which DFT may not use (40 atoms): 10 s on 4 vCPUs (AMD EPYC).", "The learned potential PET-OMat, screening and relaxations of candidate slabs, 4 runs: from 73 s (at most 96 atoms, 1 face) to 5.3 min (at most 96 atoms, 6 faces) on 16 vCPUs, summing to 13 min.", "r²SCAN relaxation in a fixed cell, 3 runs (spin-polarised, cell with vacuum): from 4.4 min (40 atoms, 24 k-points, 7 steps) to 10 min (80 atoms, 16 k-points, 11 steps) on 16 vCPUs (AMD EPYC), summing to 21 min.", "r²SCAN single point, 6 runs (spin-polarised): from 3.7 min (40 atoms, 54 k-points, cell with vacuum) to 7.1 min (40 atoms, 330 k-points) on 16 vCPUs (AMD EPYC), summing to 31 min.", "r²SCAN single point (80 atoms, 45 k-points, spin-polarised, cell with vacuum): 6.8 min on 32 vCPUs (AMD EPYC).", "r²SCAN single point with band energies, 2 runs (spin-polarised, cell with vacuum): 4.7 min (40 atoms, 54 k-points, bands at 17 k-points) and 6.1 min (80 atoms, 30 k-points, bands at 14 k-points) on 16 vCPUs (AMD EPYC).", "r²SCAN relaxation in a fixed cell (80 atoms, 24 k-points, spin-polarised, cell with vacuum, 19 steps): 8.2 h on 16 vCPUs (AMD EPYC).", "Together these used 155 vCPU-hours.", "These runs were for 4 cuts of its faces together."]}}